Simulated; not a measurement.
{"material": "amorphous SiO₂/largely crystalline HfO₂ with an oxide layer of 75% Tb and 25% P", "family": "dipole layers between amorphous silica and largely crystalline hafnia", "design": {"dopant": "Tb", "codopant": "P", "share": 25}, "added_cations_1e14_per_cm2": {"P": 1.81, "Tb": 5.44}, "method": "Learned potentials made this structure. NEP89 quenched the two films, and PET-MAD relaxed them, and then, with every mass set to 25 u, melted the middle of the stack at 5000 K, held it at 3200 K for 4.5 ps, cooled it to 1400 K in 9 ps and then to 100 K, and relaxed it. r²SCAN in our DFT code at 500 eV (PAW, Γ point, dipole correction) then relaxed it for up to 12 steps, towards 0.12 eV/Å. Atoms tagged 0 stayed where the potentials put them, and those tagged 2 moved as one body. The undoped stacks' and crystalline oxides' values were calculated beforehand in our DFT code, with the same PAW files. A threshold shift is the vacuum step of a blank, which is the same stack with a layer of HfO₂, less this stack's. The learned potential is poor for open 4f shells, so it melted Y in place of Tb, and only the DFT relaxation tells the two apart. There Tb is trivalent, with its 4f electrons held in the core, so their levels are left out of the gap. In trials with P alone, no chain of bonds joined the silica to the hafnia in 3 of 16 cells. The shift of such a cell is that of two separate faces with the oxide between them, and not of a bonded gate stack.", "check_against_measurements": "This method missed its check: for six elements, differences between mean shifts were 0.32 V off, where 0.25 was allowed and predicting no change gives 0.44. That supports a large change's direction, and not its size. The other quantities are unchecked. No measured shift was compared for P. No measured shift was compared for Tb.", "limits": "There is no silicon channel, gate metal or fixed charge, and the layer was put at the interface by hand. The potentials have no explicit long-range electrostatics. PET-MAD's energies favour large dipoles more than r²SCAN's do, so it probably exaggerates differences between layers. The slab's free faces can set its gap. The melt's height is fixed by an assumed volume for each oxide, which the added thickness mostly repeats.", "note": "This is one small glass. Its step scatters from glass to glass by 0.6 to 1.2 V, depending on the layer, so only the mean of many is a prediction. A state's shares are as our DFT code divides it among the atoms, and another division would give other shares.", "caution": "Some of these results are doubtful; see the notes after them.", "zero_of_the_shifts": "The blank only adds HfO₂ to HfO₂, which should shift nothing, yet its vacuum step lies 0.26 ± 0.05 V from that of the stack with no layer, for an unknown cause. So the zero of these shifts is unsure by about that much, and those from the blank were mostly more negative than the measured ones.", "threshold_shift_of_all_cells_V": {"mean": -0.314, "standard_error": 0.079, "cells": 126, "mean_from_the_stack_with_no_layer": -0.048}, "r2SCAN": {"vacuum_step_hafnia_less_silica_eV": -0.507, "slab_gap_eV": 4.465, "highest_filled_state_shares": {"O": 0.95, "Si": 0.0, "Hf": 0.05, "Tb": 0.0, "P": 0.0}, "lowest_empty_state_shares": {"O": 0.66, "Si": 0.17, "Hf": 0.08, "Tb": 0.09, "P": 0.0}, "threshold_shift_V": -1.138, "largest_force_left_eV_per_angstrom": 0.115, "dopants": {"P": {"effective_coordination_number": 3.95, "oxygen_bond_angstrom": 1.54, "share_of_its_oxygens_on_Si": 0.0, "share_of_its_oxygens_on_Hf": 0.5}, "Tb": {"effective_coordination_number": 5.15, "oxygen_bond_angstrom": 2.276, "share_of_its_oxygens_on_Si": 0.4, "share_of_its_oxygens_on_Hf": 0.52}}, "Si_O_Si_bridges": 44, "oxygens_on_one_Si": 8, "O_O_bonds": 0}, "structure_from_the_learned_potentials": {"cell_angstrom": [10.5, 10.5, 29.0], "elements": "O Si Si O O Si Si O O Si O O Si O O O O O Si O O O O O O O O O Si O O Si O O O Si Si O O O Si O O O Si O O Si O O Si Si Si O Si O O O O Si O O Si Si Si O Si Si O O O O O O Hf O Hf Hf O O O O Hf Hf O Hf O O O O O O Hf Hf O O Hf Hf O O Hf O O Hf Hf O O O O Hf Hf O O Hf O O Hf O O O O O Hf O O Hf O Hf O Hf O O O O Hf O O O Hf O O O O Hf O O O Tb Tb O Tb O P O O O O O O Tb P O O O Tb Tb", "tags": "0111010000010110100011110101010100000000111101111010001110010101110110011122112221212211122212112211221222211112112111221212121112222212112211211111111111111111111111", "positions_angstrom": [[0.079, 10.281, 7.419], [7.719, 5.019, 10.682], [6.274, 7.742, 11.558], [0.991, 3.741, 9.617], [1.404, 2.57, 7.215], [5.993, 3.893, 8.598], [5.028, 10.358, 6.784], [2.867, 2.865, 5.105], [10.083, 4.404, 7.439], [9.795, 4.608, 5.828], [2.537, 8.238, 8.188], [7.231, 4.801, 9.153], [1.362, 2.436, 5.594], [2.734, 1.801, 13.276], [6.333, 0.348, 10.575], [9.0, 10.304, 5.26], [2.181, 8.038, 12.15], [5.268, 10.115, 8.363], [1.043, 3.939, 8.015], [8.203, 4.44, 5.476], [0.516, 8.787, 9.996], [7.194, 6.407, 11.402], [9.334, 5.192, 13.63], [1.312, 0.514, 11.49], [4.459, 1.349, 6.48], [10.281, 2.676, 11.714], [0.972, 0.906, 5.204], [6.075, 8.338, 10.075], [0.024, 10.211, 5.782], [4.779, 7.558, 12.214], [4.045, 9.175, 6.25], [5.266, 1.629, 10.722], [6.815, 3.069, 7.259], [0.403, 8.743, 5.26], [2.076, 5.134, 7.62], [9.358, 0.05, 8.472], [3.682, 5.298, 7.842], [0.218, 3.483, 5.067], [10.279, 6.094, 5.378], [7.656, 1.917, 5.141], [3.591, 8.518, 12.79], [9.219, 0.433, 12.305], [7.133, 3.904, 11.634], [3.656, 1.44, 10.672], [0.621, 7.326, 6.001], [4.733, 5.034, 9.083], [5.589, 1.9, 12.285], [6.533, 9.724, 9.39], [8.141, 9.505, 9.047], [2.228, 7.192, 5.79], [10.285, 1.046, 11.302], [4.264, 2.882, 5.951], [7.805, 0.562, 6.005], [8.265, 0.832, 7.55], [0.206, 5.917, 13.181], [5.66, 2.617, 9.526], [7.119, 8.561, 12.68], [6.435, 10.212, 6.001], [4.238, 3.925, 7.209], [0.94, 7.703, 11.2], [4.31, 6.599, 7.089], [1.374, 6.623, 9.998], [3.308, 7.849, 6.799], [0.163, 4.094, 10.974], [1.139, 7.774, 8.839], [9.898, 0.918, 9.713], [7.058, 3.302, 5.688], [2.823, 0.883, 11.987], [10.278, 7.222, 12.22], [5.545, 3.432, 5.072], [0.199, 7.421, 7.585], [9.346, 4.957, 10.61], [1.07, 6.456, 14.414], [9.213, 8.706, 18.096], [4.244, 3.674, 22.407], [0.362, 3.677, 23.882], [5.714, 9.106, 19.749], [10.452, 8.904, 19.606], [5.66, 5.429, 21.924], [3.13, 5.424, 22.119], [2.804, 0.173, 23.93], [9.714, 7.087, 20.33], [6.908, 1.923, 23.508], [3.435, 3.67, 18.567], [8.381, 5.424, 22.12], [6.909, 8.922, 23.508], [3.166, 3.926, 16.644], [4.824, 5.386, 18.22], [0.761, 9.978, 16.229], [8.053, 7.172, 23.931], [5.613, 3.677, 23.88], [5.657, 1.927, 21.922], [6.099, 5.352, 19.818], [1.659, 8.922, 23.509], [4.787, 3.422, 14.75], [7.08, 3.639, 19.757], [1.659, 5.423, 23.51], [4.246, 7.174, 22.409], [10.219, 1.295, 17.724], [6.308, 7.461, 15.852], [1.659, 1.923, 23.508], [0.363, 0.177, 23.881], [3.921, 8.93, 18.622], [9.496, 3.674, 22.408], [9.495, 7.176, 22.408], [0.362, 7.178, 23.884], [0.408, 1.928, 21.924], [10.118, 3.628, 20.14], [9.631, 0.186, 20.324], [3.253, 6.985, 18.712], [0.337, 5.498, 19.747], [3.131, 8.923, 22.12], [1.346, 7.527, 18.889], [6.233, 3.523, 13.386], [8.054, 0.173, 23.93], [1.442, 10.324, 19.324], [5.022, 9.173, 16.002], [4.578, 3.76, 20.315], [2.804, 7.171, 23.932], [3.13, 1.926, 22.118], [8.915, 4.059, 16.101], [8.38, 8.924, 22.12], [3.224, 0.375, 18.602], [2.805, 3.673, 23.933], [2.269, 5.178, 19.324], [9.494, 0.175, 22.406], [6.258, 9.264, 17.679], [6.0, 1.965, 19.886], [3.388, 7.097, 16.672], [4.244, 0.175, 22.407], [5.612, 0.178, 23.88], [0.41, 5.428, 21.925], [8.381, 1.925, 22.118], [5.612, 7.177, 23.883], [7.595, 7.748, 17.578], [0.409, 8.927, 21.924], [9.287, 0.874, 15.405], [4.369, 0.272, 20.294], [6.909, 5.423, 23.509], [5.659, 8.927, 21.925], [6.85, 7.342, 19.438], [4.685, 1.991, 18.322], [8.055, 3.673, 23.932], [0.255, 1.7, 19.641], [3.588, 0.13, 16.572], [3.511, 8.47, 14.424], [4.476, 7.078, 20.319], [9.631, 2.876, 14.349], [7.75, 6.822, 14.095], [0.942, 1.966, 15.64], [1.685, 8.019, 15.689], [0.984, 4.882, 12.156], [8.933, 5.307, 16.932], [3.738, 10.044, 12.312], [6.881, 0.214, 19.847], [7.644, 5.554, 17.783], [7.624, 2.359, 14.009], [5.939, 10.245, 14.781], [10.166, 5.363, 17.839], [7.163, 0.327, 13.056], [0.037, 0.836, 16.272], [6.274, 5.399, 14.147], [2.125, 2.212, 18.996], [8.921, 6.647, 16.082], [3.231, 2.053, 15.332], [4.774, 5.363, 15.888]]}, "structure_after_r2SCAN": {"cell_angstrom": [10.5, 10.5, 29.0], "elements": "O Si Si O O Si Si O O Si O O Si O O O O O Si O O O O O O O O O Si O O Si O O O Si Si O O O Si O O O Si O O Si O O Si Si Si O Si O O O O Si O O Si Si Si O Si Si O O O O O O Hf O Hf Hf O O O O Hf Hf O Hf O O O O O O Hf Hf O O Hf Hf O O Hf O O Hf Hf O O O O Hf Hf O O Hf O O Hf O O O O O Hf O O Hf O Hf O Hf O O O O Hf O O O Hf O O O O Hf O O O Tb Tb O Tb O P O O O O O O Tb P O O O Tb Tb", "tags": "0111010000010110100011110101010100000000111101111010001110010101110110011122112221212211122212112211221222211112112111221212121112222212112211211111111111111111111111", "positions_angstrom": [[0.079, 10.281, 7.419], [7.853, 4.896, 10.609], [6.363, 7.61, 11.442], [1.094, 3.664, 9.589], [1.404, 2.57, 7.215], [6.011, 3.884, 8.589], [5.028, 10.358, 6.784], [2.867, 2.865, 5.105], [10.083, 4.404, 7.439], [9.795, 4.608, 5.828], [2.537, 8.238, 8.188], [7.28, 4.769, 9.104], [1.362, 2.436, 5.594], [2.835, 1.599, 13.168], [6.416, 0.272, 10.501], [9.0, 10.304, 5.26], [2.272, 7.838, 12.076], [5.268, 10.115, 8.363], [1.043, 3.939, 8.015], [8.203, 4.44, 5.476], [0.507, 8.68, 10.044], [7.298, 6.27, 11.338], [9.556, 4.93, 13.529], [1.4, 0.394, 11.353], [4.459, 1.349, 6.48], [10.44, 2.611, 11.675], [0.972, 0.906, 5.204], [6.151, 8.222, 9.961], [0.024, 10.211, 5.782], [4.88, 7.4, 12.093], [4.045, 9.175, 6.25], [5.321, 1.537, 10.63], [6.815, 3.069, 7.259], [0.403, 8.743, 5.26], [2.076, 5.134, 7.62], [9.358, 0.05, 8.472], [3.682, 5.298, 7.842], [0.218, 3.483, 5.067], [10.279, 6.094, 5.378], [7.656, 1.917, 5.141], [3.682, 8.344, 12.688], [9.385, 0.442, 12.371], [7.344, 3.721, 11.525], [3.728, 1.292, 10.552], [0.621, 7.326, 6.001], [4.762, 5.032, 9.069], [5.639, 1.8, 12.185], [6.567, 9.642, 9.325], [8.178, 9.45, 8.977], [2.228, 7.192, 5.79], [10.395, 0.983, 11.274], [4.264, 2.882, 5.951], [7.805, 0.562, 6.005], [8.265, 0.832, 7.55], [0.408, 5.732, 13.188], [5.681, 2.591, 9.488], [7.235, 8.452, 12.512], [6.435, 10.212, 6.001], [4.238, 3.925, 7.209], [0.978, 7.555, 11.194], [4.31, 6.599, 7.089], [1.398, 6.532, 9.937], [3.308, 7.849, 6.799], [0.294, 4.035, 10.946], [1.147, 7.736, 8.84], [9.886, 0.892, 9.721], [7.058, 3.302, 5.688], [2.916, 0.709, 11.864], [10.366, 7.061, 12.27], [5.545, 3.432, 5.072], [0.199, 7.421, 7.585], [9.48, 4.885, 10.533], [1.269, 6.252, 14.413], [9.392, 8.43, 17.87], [4.545, 3.326, 22.213], [0.664, 3.329, 23.687], [5.988, 8.827, 19.571], [10.716, 8.573, 19.3], [5.961, 5.081, 21.73], [3.431, 5.076, 21.925], [3.105, -0.175, 23.735], [10.117, 6.774, 20.1], [7.209, 1.575, 23.313], [3.614, 3.394, 18.409], [8.682, 5.076, 21.925], [7.21, 8.574, 23.313], [3.337, 3.668, 16.496], [4.969, 5.097, 18.06], [0.877, 9.745, 16.052], [8.354, 6.824, 23.737], [5.914, 3.329, 23.685], [5.958, 1.579, 21.728], [6.292, 5.078, 19.621], [1.96, 8.573, 23.314], [4.932, 3.206, 14.592], [7.286, 3.368, 19.513], [1.96, 5.075, 23.315], [4.547, 6.826, 22.214], [10.397, 1.033, 17.58], [6.628, 7.391, 15.527], [1.96, 1.575, 23.313], [0.664, -0.171, 23.686], [4.128, 8.651, 18.609], [9.797, 3.326, 22.213], [9.796, 6.827, 22.213], [0.663, 6.83, 23.689], [0.709, 1.58, 21.729], [10.291, 3.247, 20.01], [9.876, -0.209, 20.118], [3.504, 6.731, 18.488], [0.49, 5.053, 19.568], [3.432, 8.575, 21.925], [1.62, 7.439, 18.155], [6.39, 3.364, 13.274], [8.355, -0.176, 23.736], [1.677, 10.046, 19.18], [5.181, 8.915, 15.786], [4.798, 3.442, 20.123], [3.105, 6.823, 23.738], [3.431, 1.578, 21.924], [9.046, 3.734, 15.911], [8.682, 8.576, 21.925], [3.458, 0.097, 18.475], [3.106, 3.325, 23.738], [2.405, 4.975, 19.096], [9.796, -0.173, 22.212], [6.398, 8.949, 17.498], [6.229, 1.68, 19.664], [3.834, 6.946, 16.491], [4.545, -0.174, 22.212], [5.913, -0.17, 23.686], [0.711, 5.08, 21.73], [8.682, 1.577, 21.923], [5.913, 6.829, 23.688], [7.778, 7.486, 17.334], [0.71, 8.579, 21.729], [9.39, 0.628, 15.302], [4.667, 0.016, 20.119], [7.21, 5.075, 23.314], [5.96, 8.579, 21.73], [7.107, 7.037, 19.222], [4.868, 1.724, 18.106], [8.356, 3.325, 23.737], [0.478, 1.333, 19.484], [3.699, -0.232, 16.477], [3.645, 8.301, 14.304], [4.721, 6.692, 20.128], [9.784, 2.561, 14.134], [7.99, 6.654, 13.858], [1.076, 1.707, 15.468], [1.854, 7.795, 15.81], [1.194, 4.817, 12.06], [8.993, 4.991, 16.709], [3.813, 9.853, 12.138], [7.133, -0.059, 19.589], [7.604, 5.256, 17.395], [7.709, 2.159, 13.926], [5.91, 10.191, 14.605], [10.109, 5.027, 17.764], [7.211, 0.197, 12.94], [0.167, 0.598, 16.117], [6.502, 5.21, 14.036], [2.321, 1.936, 18.839], [9.112, 6.344, 15.901], [3.431, 1.763, 15.226], [5.031, 5.098, 15.776]]}, "notes_on_the_results": {"known_limit": "Where our DFT code holds a lanthanide's 4f shell in the core, it uses pslibrary's PAW files with an added f projector. That projector was set by agreement with VASP, so a repeat in VASP isn't wholly independent. "}, "run_times": ["melt and quench of 2 cells with the learned potential PET-MAD, 64 runs (166 atoms): 2,420 to 5,360 s each on 4 vCPUs (AMD EPYC, Intel Xeon).", "r²SCAN relaxation in our DFT code, 128 runs (166 atoms): 146 to 1,028 s each on 16 vCPUs (AMD EPYC, Intel Xeon).", "HSE06 single point in our DFT code, 4 runs (166 atoms): 544 to 955 s each on 16 vCPUs (AMD EPYC, Intel Xeon)."]}